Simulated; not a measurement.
{"formula": "Gd2Fe2I", "space_group": "P6_3/mmc", "property": "magnetic moments under pressure", "method": {"name": "r²SCAN, from cells of slightly less and more volume with the shape and atoms relaxed, at 0 K", "program": "dft", "known_error": "In our tests of r²SCAN on three strongly magnetic metals, the net moment's fall with pressure was within 12% of the measured one in two of them, but three times too small in YFe₂, and in 29 crystals whose d ln m/d ln V was 1 or more, another meta-GGA found no magnetic order in half, and typically differed by a factor of two in the rest."}, "notes": ["The values leave out spin–orbit coupling.", "The remaining notes are on the crystal's structure and ground state.", "r²SCAN can give a metal moments that are too large, or that the real one lacks, and can choose the wrong order."], "caution": "Some of these results are doubtful; see the notes after them.", "values": {"log_moment_slope_with_log_volume": 0.38, "hydrostatic_bulk_modulus_GPa": 43.1}, "structure": {"cell": {"a": 4.081, "c": 17.17}, "sites": [["Gd", "4e", 0, 0, 0.1057], ["Fe", "4f", "1/3", "2/3", 0.5049], ["I", "2c", "1/3", "2/3", 0.25]], "relaxed_in": "r²SCAN", "starting_structure": "a calculated one from the Materials Project"}, "ground_state": {"method": "r²SCAN", "program": "dft", "energy_above_hull_meV_per_atom": 16, "magnetic_order": "ferrimagnetic", "kind_of_order_is_decided_in_this_method": false}, "notes_on_the_results": {"notes": ["With 0.5% less and more volume (steps of 0.005 in ln V), and the shape and atoms relaxed, in the same magnetic order, the pressure changes by +0.208 and −0.223 GPa, which is a bulk modulus of 43.1 GPa. Each 1% of volume changes a by 0.35% and c by 0.30%.", "The integral of the spin density's size, which is 4.26 μB per atom, changes by −0.20% when squeezed and by +0.18% when stretched, so d ln m/d ln V is 0.38. The net moment changes by +0.0126 and −0.0052 μB per formula unit.", "The usual steps of 2%, with a looser tolerance on the forces, were set aside, since their pressures changed unevenly. That may be the crystal's own response, in which case these results hold only for small changes of volume, or it may be numerical, as where a run ends in a higher electronic state.", "Its elastic constants give a hydrostatic bulk modulus of 40.1 GPa instead, so the modulus and any slopes are rough.", "The three cells that give the values were all relaxed in the DFT code. The run times, inputs and messages also cover those of the larger steps.", "The remaining notes are on the crystal's structure and ground state.", "The magnetic order is undecided, since the lowest states are too close to rank with confidence."]}, "run_times": {"this_property": ["r²SCAN relaxation in a fixed cell, 7 runs (10 atoms, 432 k-points, spin-polarised): from 18 s (1 step) to 37 s (4 steps) on 16 vCPUs (AMD EPYC), summing to 3.1 min.", "r²SCAN relaxation in a fixed cell, 5 runs (10 atoms, 432 k-points, spin-polarised): from 84 s (2 steps) to 2.8 min (3 steps) on 4 vCPUs (Intel Xeon), summing to 9.9 min.", "Together these used 90 vCPU-minutes."]}}